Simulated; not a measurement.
{"formula": "C19H14F3N3", "space_group": "P-1", "property": "spin–orbit splittings at the band edges", "method": {"name": "r²SCAN with spin–orbit coupling", "program": "dft", "known_error": "In our tests on 11 semiconductors with no atom heavier than tellurium, r²SCAN's split-off energies were typically 5% under the measured ones (in Carrier and Wei, arXiv:cond-mat/0403409), while its gaps are usually too narrow, and its spin splittings have had only one test against measurement (Sakano et al., arXiv:1205.3005)."}, "notes": ["The bands, and so the gap, were made self-consistent with spin–orbit coupling, with no atom moved.", "The crystal has an inversion, which with time reversal keeps every level twofold, so no band's spins are split.", "Coordinates of k are in the reciprocal axes of the conventional cell.", "The remaining notes are on the crystal's structure and ground state.", "In a crystal of molecules, the gap in r²SCAN+rVV10 was typically 35 to 45% narrower than by G₀W₀ in our tests."], "values": {"r²SCAN_gap_without_the_coupling_eV": 2.25, "r²SCAN_gap_with_the_coupling_eV": 2.25, "valence_top_at": "zone-boundary point k = (0, 0, 0.5)", "conduction_bottom_at": "zone-boundary point k = (0.5, 0, 0.5)", "valence_spin_splitting_meV": 0, "valence_spin_splitting_coefficient_α_eV_Å": 0, "conduction_spin_splitting_meV": 0, "conduction_spin_splitting_coefficient_α_eV_Å": 0}, "structure": {"cell": {"a": 8.72, "b": 10.372, "c": 9.949, "alpha": 66.61, "beta": 63.42, "gamma": 71.37}, "sites": [["C", "2i", -0.0087, 0.2657, 0.0413], ["C", "2i", 0.029, 0.8008, 0.1546], ["C", "2i", 0.0343, 0.8809, 0.3512], ["C", "2i", 0.1012, 0.7197, 0.0481], ["C", "2i", 0.1098, 0.7975, 0.2535], ["C", "2i", 0.1261, 0.0277, 0.6452], ["C", "2i", 0.1325, 0.1079, 0.8415], ["C", "2i", 0.1244, 0.566, 0.6506], ["C", "2i", 0.1495, 0.1721, 0.0246], ["C", "2i", 0.2712, 0.6196, 0.0324], ["C", "2i", 0.2509, 0.4203, 0.4622], ["C", "2i", 0.2562, 0.1614, 0.1146], ["C", "2i", 0.255, 0.4507, 0.585], ["C", "2i", 0.3553, 0.9273, 0.7169], ["C", "2i", 0.3622, 0.8732, 0.6073], ["C", "2i", 0.3736, 0.3149, 0.3993], ["C", "2i", 0.3857, 0.3708, 0.6446], ["C", "2i", 0.4923, 0.7354, 0.4162], ["C", "2i", 0.4951, 0.7643, 0.5411], ["H", "2i", 0.0606, 0.6756, 0.8744], ["H", "2i", 0.0314, 0.6183, 0.5918], ["H", "2i", 0.0942, 0.8829, 0.4253], ["H", "2i", 0.0519, 0.5229, 0.7765], ["H", "2i", 0.1502, 0.4816, 0.4146], ["H", "2i", 0.1882, 0.6485, 0.6361], ["H", "2i", 0.2341, 0.7286, 0.2486], ["H", "2i", 0.2599, 0.5289, 0.1394], ["H", "2i", 0.3141, 0.5785, 0.9336], ["H", "2i", 0.3724, 0.672, 0.014], ["H", "2i", 0.3674, 0.294, 0.3035], ["H", "2i", 0.3931, 0.7984, 0.3674], ["H", "2i", 0.3916, 0.3925, 0.7402], ["H", "2i", 0.4418, 0.9099, 0.7751], ["N", "2i", 0.2049, 0.0252, 0.741], ["N", "2i", 0.2203, 0.9359, 0.5639], ["N", "2i", 0.2205, 0.0933, 0.9279], ["F", "2i", 0.1557, 0.1873, 0.2532], ["F", "2i", 0.3591, 0.0356, 0.1417], ["F", "2i", 0.3624, 0.2617, 0.0319]], "relaxed_in": "r²SCAN+rVV10", "starting_structure": "a measured one from the Crystallography Open Database"}, "ground_state": {"method": "r²SCAN+rVV10", "program": "dft", "energy_above_hull_meV_per_atom": 262, "magnetic_order": "none"}, "notes_on_the_results": {"notes": ["Without the coupling, neither edge is a threefold level that lies clear of the other bands, so no split-off energy is given.", "The remaining notes are on the crystal's structure and ground state.", "Its volume ends 9% smaller than in the measured structure from which it began. The calculation leaves out thermal and zero-point expansion."]}, "run_times": {"this_property": ["r²SCAN single point, 2 runs (78 atoms): 10 s (12 k-points) and 49 s (72 k-points) on 16 vCPUs (Intel Xeon).", "r²SCAN single point with band energies, 3 runs (78 atoms, 12 k-points): from 26 s (bands at 44 k-points) to 54 s (bands at 70 k-points) on 16 vCPUs (Intel Xeon), summing to 1.8 min.", "r²SCAN+SOC single point with band energies (78 atoms, 12 k-points, with a search for the band edges over many further k-points): 50 s on 16 vCPUs (Intel Xeon).", "Together these used 57 vCPU-minutes."]}}